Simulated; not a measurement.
{"formula": "K2RuBr6", "space_group": "C2/m", "property": "Bader charges", "method": {"name": "r²SCAN+rVV10, with Bader's analysis of the density", "program": "our DFT code", "known_error": "In our tests on over 100 crystals, our DFT code's and VASP's mean charges of an element differed by 0.01 e in the median, and by about 0.3 e at most, in perchlorates, where our DFT code's match a calculation with all the electrons."}, "notes": ["Sites are numbered by element in the order of the structure's list, and are given only where an element's atoms differ by 0.05 e or more.", "A Bader charge is not an oxidation state: in a salt it's usually smaller, and in an alloy it also counts how the atoms share the space.", "Our own script averages the atoms' charges, and gives any maximum of the density on a bond between two like atoms of a non-metal or metalloid to those atoms.", "The remaining notes are on the crystal's structure and ground state.", "Without a U, the gap in r²SCAN+rVV10 of a compound with moments on an open d shell can be several times too narrow.", "r²SCAN+rVV10 can choose the wrong magnetic order, or give one to a crystal that really has none."], "caution": "The crystal's structure or ground state is in some doubt; see the notes after the results.", "values": {"mean_charges_e": {"K": 0.87, "Ru": 1.1, "Br": -0.47}, "charges_of_unlike_sites_e": {"Br1": -0.43, "Br2": -0.42, "Br3": -0.5, "Br4": -0.49}, "mean_basin_volumes_Å3": {"K": 21.9, "Ru": 13.9, "Br": 34.5}}, "structure": {"cell": {"a": 12.244, "b": 7.354, "c": 12.055, "beta": 102.76}, "sites": [["K", "4i", 0.1166, 0, 0.3687], ["K", "4i", 0.3812, 0, 0.1291], ["Ru", "4i", 0.2511, 0, 0.7488], ["Br", "4i", 0.0997, 0, 0.8539], ["Br", "4i", 0.4031, 0, 0.6455], ["Br", "8j", 0.1479, 0.2605, 0.1195], ["Br", "8j", 0.1495, 0.2393, 0.6181]], "relaxed_in": "r²SCAN+rVV10", "starting_structure": "a calculated one from the Materials Cloud three-dimensional crystals database, as copied in the data set Massive Atomic Diversity"}, "ground_state": {"method": "r²SCAN+rVV10", "program": "our DFT code", "energy_above_hull_meV_per_atom": 0, "magnetic_order": "antiferromagnetic"}, "notes_on_the_results": {"notes": ["The remaining notes are on the crystal's structure and ground state.", "The crystal's relaxation began in space group Fm-3m with 9 atoms in the primitive cell, and didn't keep that symmetry.", "The ground state leaves out spin–orbit coupling, which is strong on Ru, and can change or remove the moments, and with them the order and any gap."]}, "run_times": {"this_property": ["Our DFT code, r²SCAN+rVV10 single point with Bader charges (36 atoms, 64 k-points, spin-polarised): 2.1 min on 16 vCPUs (AMD EPYC)."]}}